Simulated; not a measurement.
{"formula": "Ra2Cu2AmNbO8", "space_group": "P4/mmm", "property": "electric field gradients and quadrupole couplings", "method": {"name": "r²SCAN+U (U = 3 eV on Cu)", "program": "dft", "known_error": "In our tests on 74 crystals, none a known magnet or with a U, 83 quadrupole couplings lay typically 10% from the measured ones, but small ones can be far off, and in four salts with nearly degenerate d orbitals Fe's Mössbauer splittings were mostly 1.6 to 3 times too large."}, "notes": ["The gradients are for atoms at rest. Vzz is the tensor's principal value of largest size. A coupling is the size of eQVzz/h, for the isotope's tabulated quadrupole moment Q (Stone, IAEA, INDC(NDS)-0833, 2021). A site's number counts its element's sites in the structure's order.", "Spin–orbit coupling is left out, which can move the gradients at and beside Am. In our tests it moved some heavy elements' by next to nothing, and Bi's in Bi₂Se₃ by over half.", "We haven't compared a gradient at Ra with measurement, so the known error doesn't cover it.", "The gradients are those of the magnetic state, whose order, uneven filling of the orbitals or slight distortion can give a site a gradient or an asymmetry that the structure's symmetry forbids. Where it makes a site's atoms differ, the largest is given. An NQR line leaves out the hyperfine field of that order, which would split it.", "The remaining notes are on the crystal's structure and ground state.", "Nearly all the compounds of Am and Ra from which the hull is built are copies of like elements' compounds, so a missing competing phase is likelier than usual.", "A partly filled 5f shell has several states in r²SCAN, and a calculation can end in one that is up to 0.1 eV per atom above the lowest, with another gap and another ranking of the magnetic orders. In our tests against measurement, r²SCAN bound trivalent americium too weakly, by about 0.8 eV for each Am atom, and tetravalent by 0.4. So it can make americium divalent where it really isn't.", "The ground state's moments on americium are the spins alone, without the orbital moments that spin–orbit coupling brings. In trivalent americium, the usual kind, the orbital moment cancels the spin, so americium may really have no moment.", "r²SCAN puts the filled 5f levels of americium too high and the empty ones too low, which can close a gap.", "r²SCAN+U can choose the wrong magnetic order, or give one to a crystal that really has none."], "caution": "Some of these results are doubtful; see the notes after them.", "values": {"sites": {"Ra": {"Vzz_1e21_V_per_m2": 8.0, "asymmetry": 0.01}, "Cu": {"Vzz_1e21_V_per_m2": -8.31, "asymmetry": 0.02, "Vzz_axis": "along c", "isotope": "63Cu", "quadrupole_coupling_size_MHz": 44.2, "highest_NQR_line_MHz": 22.1}, "Am": {"Vzz_1e21_V_per_m2": null}, "Nb": {"Vzz_1e21_V_per_m2": -8.23, "asymmetry": 0.0, "isotope": "93Nb", "quadrupole_coupling_size_MHz": 63.6, "highest_NQR_line_MHz": 10.6}, "O1": {"Vzz_1e21_V_per_m2": -1.4, "asymmetry": 0.51, "isotope": "17O", "quadrupole_coupling_size_MHz": 0.868, "highest_NQR_line_MHz": 0.249}, "O2": {"Vzz_1e21_V_per_m2": 0.11, "asymmetry": 0.05, "isotope": "17O", "quadrupole_coupling_size_MHz": 0.067, "highest_NQR_line_MHz": 0.02}, "O3": {"Vzz_1e21_V_per_m2": 9.89, "asymmetry": 0.09, "isotope": "17O", "quadrupole_coupling_size_MHz": 6.13, "highest_NQR_line_MHz": 1.83}}}, "structure": {"cell": {"a": 3.984, "c": 12.239}, "sites": [["Ra", "2g", 0, 0, 0.3042], ["Cu", "2h", 0.5, 0.5, 0.1323], ["Am", "1a", 0, 0, 0], ["Nb", "1d", 0.5, 0.5, 0.5], ["O", "2e", 0, 0.5, 0.5], ["O", "2h", 0.5, 0.5, 0.3396], ["O", "4i", 0, 0.5, 0.1189]], "relaxed_in": "r²SCAN+U (U = 3 eV on Cu)", "starting_structure": "a guess, made by putting other elements into another crystal's structure, with its cell estimated from like compounds, by learned potentials and a fit to DFT's volumes"}, "ground_state": {"method": "r²SCAN+U", "program": "dft", "energy_above_hull_meV_per_atom": 23, "magnetic_order": "antiferromagnetic"}, "notes_on_the_results": {"notes": ["In 10²¹ V/m², Vzz comes out as −7.67 (asymmetry 0.86) at Am. That isn't given as a value, since the f shell may be partly filled, and this calculation can't be relied on for which of its orbitals are filled.", "By Löwdin's projections, Cu's d orbitals hold 9.39 electrons, and dxy + dx²−y² − (dxz + dyz)/2 − dz² is −0.50, with z along the axis of Vzz. These counts move charge from anions to cations, so they compare only between sites with like neighbours, and to about 0.03 electron. A positive imbalance makes Vzz more positive, but uneven p orbitals, which aren't counted, often outweigh it.", "At Ra, Nb, O1, O2 and O3, a coarser mesh of k-points may change the gradient by up to a quarter, or by 0.04 × 10²¹ V/m² where it is small.", "Where the asymmetry is near 1, Vzz's sign and axis say little.", "The remaining notes are on the crystal's structure and ground state.", "The electrons with a U may settle in several states, and this is the lowest that a search found in this cell.", "The crystal comes out as a metal with its U, which suits insulators: a U favours moments, and an order of charges or orbitals that would open a gap can be missed.", "Spin–orbit coupling takes the ground state's density of states at the Fermi level from 0.11 to 0.20 per eV per atom."]}, "run_times": {"this_property": ["r²SCAN+U single point with electric field gradients, 2 runs (28 atoms, spin-polarised): 69 s (144 k-points) and 96 s (294 k-points) on 16 vCPUs (Intel Xeon).", "r²SCAN+U single point (28 atoms, 252 k-points, spin-polarised): 1.7 min on 16 vCPUs (Intel Xeon).", "Together these used 71 vCPU-minutes."]}}